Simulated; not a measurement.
{"formula": "Cs3KCdCl6", "space_group": "R-3c", "property": "band gap", "method": {"name": "HSE06, without phonons or spin–orbit coupling, but for the values that name the coupling", "program": "dft"}, "notes": ["Coordinates of k are in the reciprocal axes of the conventional cell."], "structure": {"cell": {"a": 12.933, "c": 15.226}, "sites": [["Cs", "18e", 0.3722, 0, 0.25], ["K", "6a", 0, 0, 0.25], ["Cd", "6b", 0, 0, 0], ["Cl", "36f", 0.0225, 0.1755, 0.396]], "relaxed_in": "r²SCAN+rVV10", "starting_structure": "a guess, made by putting other elements into another crystal's structure, and relaxing or resizing it with learned potentials"}, "values": {"band_gap_eV": 5.59, "gap_type": "indirect", "valence_top_at": "zone-boundary point k = (0.5, 0.5, 0)", "conduction_bottom_at": "Γ", "least_direct_gap_eV": 5.69, "least_direct_gap_at": "Γ", "band_gap_with_spin_orbit_eV": 5.58}, "ground_state": {"method": "r²SCAN+rVV10", "program": "dft", "energy_above_hull_meV_per_atom": 0, "band_gap_eV": 4.8, "magnetic_order": "none"}, "notes_on_the_results": {"notes": ["The gap with spin–orbit coupling is HSE06's, less the 0.01 eV that the coupling takes from the gap in r²SCAN on this structure."], "on_the_method": {"known_error": "In our tests on ten ionic halides to which it gave 4 to 6 eV, HSE06 was 1.1 to 2.6 eV narrower than the measured band gap."}}, "run_times": {"this_property": ["HSE06 single point (22 atoms, 2×2×2 k-mesh): 35 s on 16 vCPUs (Intel Xeon).", "r²SCAN single point, 2 runs (22 atoms): 21 s (3×3×3 k-mesh) and 34 s (54 k-points) on 4 vCPUs (Intel Xeon).", "r²SCAN single point with band energies, 2 runs (22 atoms, 3×3×3 k-mesh): 11 s (bands at 9 k-points) and 17 s (bands at 28 k-points) on 16 vCPUs (Intel Xeon).", "r²SCAN+SOC single point with band energies (22 atoms, 3×3×3 k-mesh, with a search for the band edges over many further k-points): 24 s on 16 vCPUs (Intel Xeon).", "Together these used 27 vCPU-minutes.", "Of these, the runs added for a study of the band edges with spin–orbit coupling (methods run: r²SCAN, r²SCAN+SOC) used 18 vCPU-minutes.", "A calculation may also rest on runs that weren't added for it."]}}